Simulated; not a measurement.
{"formula": "Li4ZnSeO6", "space_group": "C2", "property": "band gap", "method": {"name": "HSE06, without phonons or spin–orbit coupling, but for the values that name the coupling", "program": "dft", "known_error": "In our tests on crystals other than halides to which it gave 4 to 6 eV, HSE06 missed 14 measured band gaps by 0.4 eV on average, nearly always too narrow, and 28 edges of absorption by as much, either way."}, "notes": ["Coordinates of k are in the reciprocal axes of the conventional cell."], "structure": {"cell": {"a": 5.08, "b": 8.76, "c": 5.024, "beta": 110.42}, "sites": [["Li", "2a", 0, 0, 0], ["Li", "2a", 0, 0.3151, 0], ["Li", "2a", 0, 0.6649, 0], ["Li", "2b", 0, 0.8277, 0.5], ["Zn", "2b", 0, 0.4929, 0.5], ["Se", "2b", 0, 0.1599, 0.5], ["O", "4c", 0.2192, 0.1596, 0.2844], ["O", "4c", 0.2184, 0.3075, 0.729], ["O", "4c", 0.2225, 0.0152, 0.7289]], "relaxed_in": "r²SCAN", "starting_structure": "a calculated one from the Open Quantum Materials Database"}, "values": {"band_gap_eV": 4.2, "gap_type": "indirect", "valence_top_at": "zone-boundary point k = (0, 1, 0)", "conduction_bottom_at": "Γ", "least_direct_gap_eV": 4.38, "least_direct_gap_at": "Γ", "band_gap_with_spin_orbit_eV": 4.2}, "ground_state": {"method": "r²SCAN", "program": "dft", "energy_above_hull_meV_per_atom": 22, "band_gap_eV": 2.87, "magnetic_order": "none"}, "notes_on_the_results": {"notes": ["Spin–orbit coupling doesn't change the gap in r²SCAN on this structure, and so is taken not to change HSE06's."]}, "run_times": {"this_property": ["HSE06 single point with band energies (12 atoms, 100 k-points, bands at 6 k-points): 24 s on 16 vCPUs (Intel Xeon).", "r²SCAN+SOC single point with band energies (12 atoms, 100 k-points, with a search for the band edges over many further k-points): 21 s on 16 vCPUs (Intel Xeon).", "Together these used 12 vCPU-minutes.", "Of these, the runs added for a study of the band edges with spin–orbit coupling (methods run: r²SCAN+SOC) used 5.6 vCPU-minutes.", "A calculation may also rest on runs that weren't added for it."]}}